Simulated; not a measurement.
{"formula": "Ba2Se3S", "space_group": "P1", "property": "dielectric response", "method": {"name": "r²SCAN perturbation theory for the field, and r²SCAN+rVV10 finite displacements for the vibrations, at 0 K", "program": "dft", "known_error": "In our tests against measurements, in r²SCAN, electronic permittivities of main-group and closed-shell compounds were typically 4% too high (65 crystals), and static ones under 20 were 4% off (85, mostly measured at room temperature)."}, "notes": ["In our tests on crystals that have gaps under 1.5 eV and no Pb or Bi, the electronic permittivity was up to 40% off.", "The indices and the reflectance, at normal incidence, hold well below the gap and above the vibrations, and the polarisability is by Clausius and Mossotti's relation. A single permittivity is a mean over directions, and the single index and the reflectance follow from the mean electronic permittivity. The principal indices are listed lowest first, and the birefringence is their spread.", "Tensors have x along a and y in the plane of a and b, and a Born tensor is that of the atom at its site's listed position, with a row for each direction of the field. An element's sites are numbered in the structure's order.", "The listed frequencies are harmonic, at Γ and transverse, with each degenerate set given once. Stability away from Γ wasn't calculated.", "The static permittivity is for a cell that keeps its shape, so it leaves out any part from a piezoelectric strain.", "The remaining notes are on the crystal's structure and ground state.", "The gap in r²SCAN+rVV10 is typically 20 to 30% too narrow, by our tests."], "caution": "Some of these results are doubtful; see the notes after them.", "structure": {"cell": {"a": 4.877, "b": 5.402, "c": 8.501, "alpha": 85.95, "beta": 73.9, "gamma": 63.67}, "sites": [["Ba", "1a", 0, 0, 0], ["Ba", "1a", 0.2397, 0.4988, 0.4918], ["Se", "1a", 0.6194, 0.0321, 0.7171], ["Se", "1a", 0.6194, 0.4638, 0.7746], ["Se", "1a", 0.839, 0.5493, 0.2227], ["S", "1a", 0.3908, 0.9561, 0.2679]], "relaxed_in": "r²SCAN+rVV10", "starting_structure": "a calculated one from the Open Quantum Materials Database"}, "values": {"static_permittivity": 10.5, "electronic_permittivity": 6.08, "ionic_permittivity": 4.39, "refractive_index": 2.47, "principal_refractive_indices": [2.09, 2.249, 2.97], "birefringence": 0.88, "reflectance_below_the_gap": 0.179, "electronic_polarisability_Å3_per_formula_unit": 28.9, "static_permittivity_tensor": [[10.4, 1.0, 0.02], [1.0, 12.7, 0.01], [0.02, 0.01, 8.33]], "electronic_permittivity_tensor": [[5.32, 0.96, 0], [0.96, 8.56, -0.05], [0, -0.05, 4.37]], "born_charges_e": [{"site": "Ba1", "mean": 2.59, "tensor": [[2.54, -0.02, 0.01], [-0.02, 2.54, -0.08], [-0.02, -0.18, 2.69]]}, {"site": "Ba2", "mean": 2.62, "tensor": [[2.58, -0.04, 0], [-0.02, 2.49, -0.03], [-0.03, -0.19, 2.78]]}, {"site": "Se1", "mean": -1.29, "tensor": [[-1.27, 0.18, -0.05], [0.27, -1.25, 0], [-0.03, 0.07, -1.34]]}, {"site": "Se2", "mean": -1.29, "tensor": [[-1.26, 0.18, -0.05], [0.28, -1.25, 0.01], [-0.01, 0.09, -1.36]]}, {"site": "Se3", "mean": -1.14, "tensor": [[-1.17, -0.3, 0.05], [-0.4, -0.91, 0.09], [0.05, 0.14, -1.34]]}, {"site": "S", "mean": -1.49, "tensor": [[-1.42, 0, 0.04], [-0.11, -1.61, 0.02], [0.04, 0.07, -1.44]]}], "infrared_active_frequencies_cm-1": [55, 64, 72, 86, 108, 110, 114, 122, 127, 129, 133, 148, 155, 234, 356], "permittivity_that_each_adds": [0.65, 0.28, 0.22, 0.08, 0.02, 0.16, 0.82, 0.88, 0.06, 0.12, 0.5, 0.35, 0.23, 0.0, 0.02], "other_optical_frequencies_cm-1": [], "highest_polar_longitudinal_frequency_cm-1": 358}, "ground_state": {"method": "r²SCAN+rVV10", "program": "dft", "energy_above_hull_meV_per_atom": 24, "magnetic_order": "none"}, "notes_on_the_results": {"notes": ["The least direct gap is only 1.31 eV in r²SCAN+rVV10, whose gaps are usually too narrow, so the electronic permittivity and the figures that grow with it may be too large. In our tests r²SCAN's ε∞ was 7% above measurement in GaAs, but 29% in Cu₂O, whose band edge has d states.", "Of the 4.39 that the ions add to the mean permittivity, 0.88 comes from the vibration at 122 cm⁻¹ (kinetic energy 57% Se and 43% Ba), 0.82 from that at 114 cm⁻¹ (61% Se and 38% Ba) and 0.65 from that at 55 cm⁻¹ (67% Se and 27% Ba). The polar vibrations' mean frequency, weighted by what each adds and taken over inverse squares, is 90 cm⁻¹.", "The lowest optical vibration's kinetic energy is 67% Se and 27% Ba, and the highest one's 72% S and 28% Se."]}, "run_times": {"this_property": ["r²SCAN+rVV10 finite-difference Γ-point phonons with their ground state (6 atoms, 140 k-points): 1.7 min on 16 vCPUs (AMD EPYC).", "r²SCAN DFPT permittivity and Born charges with their ground state (6 atoms, 140 k-points, 432-point k-mesh for the density and further k-points of its own for the field's response): 2.1 min on 16 vCPUs (AMD EPYC).", "Together these used 61 vCPU-minutes."]}}